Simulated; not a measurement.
{"formula": "GeSeS", "space_group": "P2_1/c", "property": "point defect", "of": {"defect": "interstitial H"}, "method": {"name": "r²SCAN+rVV10 supercell at one k-point, searched from several starting structures in PBEsol, corrected for its size, and set against HSE06's band edges", "program": "VASP 6.6.1, with our DFT code for the band edges and the permittivity, and pydefect 0.10.1 for the correction", "known_error": "This sort of defect wasn't checked systematically, but donors' levels deeper than 0.1 eV were 0.4 eV from measured ones on average, and anion vacancies' 0.6 eV; formation energies were 0.5 eV off for Schottky and Frenkel pairs, nearly all in halides, and a like calculation of neutral oxygen vacancies was 0.8 eV off."}, "notes": ["Charges from +1 to −1 were calculated, in a supercell of 48 atoms whose images lie 11.5 Å apart. There, at one mean-value k-point, away from Γ, VASP relaxed eleven defect structures with PBEsol, and then, with r²SCAN+rVV10, the best at each charge that the defect held. A relaxation stops, often at its first step in the second functional, once it is predicted to gain under 4 meV more in the first or 8 meV in the second, and that gain is counted. One that runs out of steps may have up to 50 meV left. The size correction (after Kumagai and Oba) uses a static permittivity of 5.7 to 8.2 by axis.", "H₂ is taken as no richer than at 1000 K and 1 bar, and all else is at 0 K. Steam and hydrogen's other gaseous compounds are counted only as solids at 0 K, so in a crystal that hydrogen reduces easily the true formation energy is higher.", "Only its likeliest places were calculated, so a lower one may have been missed. Only the nearest neighbours are listed, so longer bonds may be left out. HSE06 often makes so wide a gap too narrow, by a few tenths of an eV or, in the widest, by over 2 eV, so levels may lie further from one edge or both than is given, and one just inside the true gap may be missed. The edges' error also passes into the formation energies of charged states, and of those with a shallow or localised carrier.", "The remaining notes are on the crystal's structure and ground state.", "The gap in r²SCAN+rVV10 is typically 20 to 30% too narrow, by our tests."], "structure": {"cell": {"a": 6.207, "b": 8.434, "c": 5.989, "beta": 99.86}, "sites": [["Ge", "4e", 0.1269, 0.1388, 0.1275], ["Se", "4e", 0.2529, 0.6076, 0.5073], ["S", "4e", 0.2533, 0.1385, 0.4985]], "relaxed_in": "r²SCAN+rVV10", "starting_structure": "a calculated one, made by putting other elements into a structure from the Materials Project or the Crystallography Open Database and relaxing it with the learned potential PET-OMat"}, "values": {"host_band_gap_eV": 2.61, "stable_charges": [1, -1], "further_charges_may_be_stable": true, "transition_levels": [{"charges": "+1/-1", "above_valence_band_eV": 1.75, "below_conduction_band_eV": 0.86}], "formation_energy_with_fermi_level_at_valence_band_top_eV": {"+1": 0.04, "0": 1.83, "-1": 3.55}, "formation_energy_with_fermi_level_in_mid_gap_eV": 1.35, "growth_for_these_energies": {"favours_the_defect": "most", "chemical_potentials_from_elements_at_0_K_eV": {"H": -0.71}, "in_equilibrium_with": ["H₂ gas at 1000 K and 1 bar"]}, "capture_of_a_carrier": {"charge_before": -1, "captures": "hole", "zero_phonon_line_eV": 1.72, "relaxation_energy_eV": 0.6, "mean_phonon_energy_meV": null, "huang_rhys_factor": null, "classical_barrier_to_nonradiative_capture_eV": null, "emission_peak_if_radiative_eV": 1.12, "emission_width_at_300_K_eV": 0.43}}, "ground_state": {"method": "r²SCAN+rVV10", "program": "our DFT code", "energy_above_hull_meV_per_atom": 7, "magnetic_order": "none"}, "notes_on_the_results": {"notes": ["Aligned by the mean electrostatic potential, HSE06's valence-band top lies 0.32 eV below r²SCAN+rVV10's, and its conduction-band bottom 0.32 eV above r²SCAN+rVV10's, whose gap is 1.97 eV with the supercell's settings. Unless it is said below, a deep level stays put while those edges move, so its depth changes by that edge's shift.", "The level (+1/−1) takes more than one electron at once, but there the charge 0 lies 0.04 eV higher, so near that a negative U isn't shown.", "At a charge of +1, it has 1 S at 1.37 Å. At a charge of −1, it has 1 S at 1.39 Å.", "At a charge of −1 the defect can capture a hole from the valence-band top, which frees 1.72 eV. The atoms then rearrange, by 15.3 amu^½ Å in mass-weighted distance, and give 0.60 eV to phonons, so the emission peaks at 1.12 eV. Of that relaxation, 0.04 eV is the correction for the cell's size, mostly for the ions' polarisation beyond it. The motion and its forces are only those within the cell. An atom moves by 1.5 Å or more, so that distance is too long if a like site lies nearer. By the forces that set off that motion, the phonons' mean energy is 24 meV, and so the Huang–Rhys factor is 25. That makes the band 0.28 eV wide at half its height in the cold, and 0.43 eV at 300 K. The two states' parabolas cross 0.52 eV up, which is the classical barrier to capture without light. Any error in HSE06's gap passes into these energies. This capture is at the level (0/−1), 1.72 eV above the valence-band top and 0.90 eV below the conduction-band bottom. That isn't among the levels above, since the state at a charge of 0 misses being stable by 0.04 eV where it comes nearest. In that state, with one unpaired electron and 72% of the atoms' spin on one Ge, one Se and one S, it has 1 S at 1.36 Å. One pair of parabolas doesn't describe so long a move, so the phonons' energy, the Huang–Rhys factor and the barrier can't be trusted. In our tests in GaN, this method's emission peaks were 0.15 to 0.9 eV too low.", "H is bonded at −1 as it is at +1, so it isn't a hydride there, and the two electrons are on the host."]}, "run_times": {"this_property": ["Our DFT code, r²SCAN single point, 2 runs (12 atoms): 9 s (36 k-points) and 17 s (126 k-points) on 4 vCPUs (AMD EPYC).", "Our DFT code, r²SCAN single point with band energies, 2 runs (12 atoms, 36 k-points): 8 s (bands at 56 k-points) and 12 s (bands at 95 k-points) on 16 vCPUs (AMD EPYC).", "Our DFT code, r²SCAN single point with band energies, 3 runs (12 atoms): from 13 s (36 k-points, bands at 30 k-points) to 17 s (60 k-points, bands at 4 k-points) on 4 vCPUs (AMD EPYC), summing to 46 s.", "Our DFT code, HSE06 single point with band energies (12 atoms, 45 k-points, bands at 6 k-points): 2.6 min on 16 vCPUs (AMD EPYC).", "Our DFT code, r²SCAN DFPT Γ-point phonons, permittivity and Born charges with their ground state (12 atoms, 60 k-points, further k-points of its own for the field's response): 53 s on 16 vCPUs (AMD EPYC).", "pydefect, finite-size charge corrections, 12 runs: 2 to 3 s each on 4 vCPUs (AMD EPYC), summing to 34 s.", "Its runs, timed or not, include those on the perfect crystal, and any on an element, but not those behind its hull of competing phases."]}}